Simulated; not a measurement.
{"stack_from_the_bottom_up": "W(110) | about 10 Å of melt-quenched TaN | W(110)", "subject": "The electrical resistance and the adhesion of a thin melt-quenched film between two conductors, as at the floor of a via in a chip's wiring.", "series": ["Conductors on both sides of about 10 Å of melt-quenched TaN (what changes is the conductor)", "Films of melt-quenched TaN between two crystals of W(110) (what changes is the film's thickness)", "Liners between two crystals of W(110) (what changes is the liner, which is one sheet, a film of about 1 nm, or a few such films)"], "method": {"structure": "Plane-wave PAW r²SCAN in our DFT code, at 0 K, with a smooth cutoff centred on 510 eV and no spin–orbit coupling. The slab has 192 atoms and 85 Å², with vacuum beyond it and a dipole correction. Its crystals share one plane lattice, at which each bulk was relaxed along the normal. Each lead's outer planes keep that bulk's spacing, and the upper ones move as one block. The rest was relaxed with 10 k-points in the plane and 0.2 eV of Gaussian smearing, without spin.", "search": "The film's atoms were placed at random and heated to 5250 K between frozen leads, at a chosen density, on the learned potential PET-MAD-XS. It was cooled at once or within up to 7 ps (with every mass set to 40 u), and then briefly warmed to 700 K with the leads and its thickness free. Of 45 such quenches, PET-MAD picked the lowest that kept both leads whole and were nowhere much ordered, or else the least ordered. r²SCAN relaxed 3, which can order one further, and its lowest is given. So they're small samples of a very fast quench, chosen against order, and neither the film's lowest form nor a deposited film.", "resistance": "Landauer transmission at zero bias between two semi-infinite perfect crystals, from plane-wave PAW DFT in our DFT code, in r²SCAN, PBEsol and LAK (the meta-GGA of Lebeda, Aschebrock and Kümmel), all on one structure. The junction's potential comes from a slab of 312 atoms, with about 15 Å or more of each crystal, k-points that span 38 Å or more, a Gaussian smearing of 0.1 eV and no search for lower electronic states. Each crystal's potential comes from a bulk run of its own. The plane waves fade out smoothly around 510 eV in r²SCAN, 480 eV in PBEsol and 570 eV in LAK. The conductance per area, G, is averaged over the electrons' energies at 300 K, with the atoms at rest, and is summed over 62 inequivalent k-points in r²SCAN, on a fixed mesh of 12×10. With G₁ and G₂ the perfect crystals' ballistic conductances, the specific resistance is 1/G − (1/G₁ + 1/G₂)/2, a formula that takes the arriving electrons' directions to be randomised. 1 fΩ m² is 10⁻¹⁵ Ω m².", "adhesion": "The stack is parted at the weakest rigid cut that was found, which may run through the film, along one of its faces or just inside a lead. The rigid work of separation leaves each half's atoms as they were. The potentials ranked 71 partings, and r²SCAN their best 3. The relaxed work is the same cut's, and is lowered by any energy that the quenched film frees by rearranging, so that cut or another may relax to much less. The whole film is also parted rigidly from each lead, which strips off any of its light atoms that have bonded to that lead, and can leave one with no neighbour. Each half keeps the stack's plane lattice, and for the relaxed work was shaken and relaxed by r²SCAN, with no search for reconstructions. The energies are single points with 20 k-points and 0.15 eV of smearing, extrapolated to none, each with a search for lower electronic states, which tries other magnetic orders in r²SCAN only. PBEsol and RPBE use r²SCAN's structures, scaled evenly to their own mean volume of the two leads."}, "checks_and_errors": {"resistance": "This method missed its lab check. On sharp joins of 27 pairs of elemental metals, the main method differed from the resistances measured in cold, mostly sputtered multilayers by a factor of 1.8 on average, with 16 too high, and several off by over threefold. A magnet counted by a quarter of the sum of its two spins' resistances. Without the 4 pairs that mix most in those samples the mean factor was 1.6. Where two pairs' measurements differ by over 75%, it ordered them rightly 83% of the time. Through a layer of h-BN it was many orders of magnitude under the one measurement, whose transferred sheet may not have been in clean contact. We found no usable measurement for a conducting liner, a residue or a compound's join. As a second code, SIESTA with TBtrans repeated 88 of our smaller junctions in PBEsol, on the same structures and by the same formula. Of those, 53 had a liner or residue, and 81 were drawn at random. It gave no result on 2 more. It hadn't finished 2 more. Our DFT code's whole resistance differed from SIESTA's by a median 1.9%, and by at most 17%.", "adhesion": "Works of adhesion missed our lab check, on 12 similar pairs, nearly all with Cu. Clean cells at 0 K differed from the measurements, most of which were made hot, by 99% of their size on average (10 too high).", "our_tests_of_these_stacks": "In 12 stacks without a quenched film, longer leads with refined k-points moved the resistance by under 4%, but by 9% through graphene, and in eight denser k-points moved the work by under 1%. The other samples show how much the arrangement matters. No wider repeat or slower quench was tried.", "limits": "Each sample is one small periodic patch, whose atoms are at rest. Semilocal functionals can make an oxide or a nitride conduct too well."}, "layers_in_r²SCAN": {"lower W": {"crystal": "bcc", "surface_cells": 12, "principal_strains_in_the_plane_percent": [0.0, 0.0], "strain_along_the_normal_percent": 0.0}, "TaN": {"atoms": {"Ta": 36, "N": 36}, "atoms_per_nm2": 84.5, "range_of_their_heights_A": 9.99}, "upper W": {"crystal": "bcc", "surface_cells": 12, "principal_strains_in_the_plane_percent": [0.0, 0.0], "strain_along_the_normal_percent": 0.0, "least_angle_between_its_closest_rows_and_those_of_the_crystal_below_deg": 0}}, "resistance": {"by_method": {"r²SCAN": {"specific_resistance_fOhm_m2": 5.57, "conductance_per_fOhm_m2": 0.1467, "perfect_crystal's_ballistic_conductance_per_fOhm_m2": 0.801, "percent_of_channels_reflected": 81.7, "change_in_the_resistance_on_every_other_k_point_percent": 0.5}, "PBEsol": {"specific_resistance_fOhm_m2": 4.93, "conductance_per_fOhm_m2": 0.1651, "perfect_crystal's_ballistic_conductance_per_fOhm_m2": 0.889, "percent_of_channels_reflected": 81.4, "change_in_the_resistance_on_every_other_k_point_percent": 0.1}, "LAK": {"specific_resistance_fOhm_m2": 6.29, "conductance_per_fOhm_m2": 0.1296, "perfect_crystal's_ballistic_conductance_per_fOhm_m2": 0.7, "percent_of_channels_reflected": 81.5, "change_in_the_resistance_on_every_other_k_point_percent": 1.2}, "PBEsol+SOC": {"no_result": "It ran out of memory."}}, "range_across_methods_as_percent_of_their_mean": 24.2, "what_it_adds_to_a_via_of_10_by_10_nm_in_r²SCAN_ohm": 55.7}, "adhesion": {"the weakest cut": {"rigid_work_of_separation_J_m2": {"r²SCAN": 5.24, "PBEsol": 5.38, "RPBE": 4.33}, "relaxed_work_of_separation_J_m2": {"r²SCAN": 3.39, "PBEsol": 3.64, "RPBE": 2.61}, "where": "The cut leaves 9 N + 9 Ta of the film below it and 27 N + 27 Ta above.", "work_functions_of_the_relaxed_faces_in_r²SCAN_eV": {"lower half": 4.61, "upper half": 4.61}}, "lower W | TaN": {"rigid_work_of_parting_the_whole_film_from_that_lead_J_m2": {"r²SCAN": 5.75, "PBEsol": 5.97, "RPBE": 4.89}}, "TaN | upper W": {"rigid_work_of_parting_the_whole_film_from_that_lead_J_m2": {"r²SCAN": 5.76, "PBEsol": 5.99, "RPBE": 4.88}}}, "other_samples": [{"r²SCAN_energy_over_the_given_form_J_m2": 0.199, "r²SCAN_specific_resistance_fOhm_m2": 4.79, "r²SCAN_rigid_work_of_separation_J_m2": 4.96, "r²SCAN_relaxed_work_of_separation_J_m2": 2.9, "notes": ["The film is disordered, apart from any layering.", "The cut leaves 10 N + 9 Ta of the film below it and 27 Ta + 26 N above.", "As the halves relaxed, 16 of the film's 72 atoms moved by over 0.5 Å, and the furthest went 1.8 Å."]}, {"r²SCAN_energy_over_the_given_form_J_m2": 0.434, "r²SCAN_specific_resistance_fOhm_m2": 4.82, "r²SCAN_rigid_work_of_separation_J_m2": 4.73, "r²SCAN_relaxed_work_of_separation_J_m2": 3.09, "notes": ["The film is disordered, apart from any layering.", "The cut leaves 26 Ta + 25 N of the film below it and 11 N + 10 Ta above.", "As the halves relaxed, 6 of the film's 72 atoms moved by over 0.5 Å, and the furthest went 0.9 Å."]}], "with_copper_for_comparison": {"Cu(111) | about 10 Å of melt-quenched TaN | Cu(111)": {"specific_resistance_fOhm_m2": {"r²SCAN": 3.24, "PBEsol": 3.06, "LAK": 3.36}, "rigid_work_of_separation_J_m2": {"r²SCAN": 2.69, "PBEsol": 2.88, "RPBE": 2.06}, "notes": ["The cut parts the whole film cleanly from the upper lead."]}}, "bonds_and_charges_in_r²SCAN": {"TaN": {"its_atoms": {"N": {"atoms": 36, "mean_bader_charge_e": -1.69}, "Ta": {"atoms": 36, "mean_bader_charge_e": 1.56}}, "their_neighbours": {"N-N": {"shortest_A": 2.57}, "N-Ta": {"shortest_A": 1.94, "within_2.59_A": {"for_each_atom": 4.2, "mean_A": 2.17}}, "N-W": {"shortest_A": 2.01, "within_2.59_A": {"for_each_atom": 0.8, "mean_A": 2.18}}, "Ta-N": {"shortest_A": 1.94, "within_2.59_A": {"for_each_atom": 4.2, "mean_A": 2.17}}, "Ta-Ta": {"shortest_A": 2.72, "within_3.48_A": {"for_each_atom": 7.5, "mean_A": 3.08}}, "Ta-W": {"shortest_A": 2.66, "within_3.48_A": {"for_each_atom": 1.8, "mean_A": 3.06}}}, "the_leads'_atoms_that_it_touches_beyond_that_range": {"W": {"atoms": 24, "mean_bader_charge_e": 0.16}}}, "the leads' deeper relaxed planes": {"lower W": {"W": {"atoms": 24, "mean_bader_charge_e": 0.02}}, "upper W": {"W": {"atoms": 24, "mean_bader_charge_e": 0.02}}}, "net_bader_charge_e_per_nm2": {"lower W": 2.4, "TaN": -5.4, "upper W": 3.0}}, "notes": ["The film is disordered, apart from any layering: in its most ordered slice of 16 heavy atoms, the strongest Bragg peak off the normal has 0.84 of a lattice's amplitude, against 0.71 for random places.", "Of its 36 N atoms, the lower lead bonds to 5 and the upper to 5.", "As the halves relaxed, 17 of the film's 72 atoms moved by over 0.5 Å, and the furthest went 0.9 Å.", "r²SCAN found moments of up to 0.3 μB in the rigid lower half and 0.8 μB in the rigid upper half, counting the slab's far faces.", "PBEsol found moments of up to 0.2 μB in the rigid upper half, counting the slab's far faces.", "RPBE found moments of up to 0.6 μB in the rigid upper half, counting the slab's far faces."], "structure": {"about": "The relaxed slab. Its first 24 atoms and its next 24 are perfect crystal, which the lower and the upper lead continue.", "cell_A": [[8.9632, 0.0, 0.0], [-4.4816, 9.507, 0.0], [0.0, 0.0, 44.0]], "atoms_A": [["W", 4.482, 3.169, 8.741], ["W", 6.722, 1.584, 8.741], ["W", 0.0, 0.0, 8.741], ["W", -2.241, 7.922, 8.741], ["W", 0.0, 6.338, 8.741], ["W", 2.241, 4.753, 8.741], ["W", 2.241, 1.584, 8.741], ["W", 4.482, 0.0, 8.741], ["W", 2.241, 7.922, 8.741], ["W", 4.482, 6.338, 8.741], ["W", -2.241, 4.753, 8.741], ["W", 0.0, 3.169, 8.741], ["W", 4.482, 1.584, 6.5], ["W", 6.722, 0.0, 6.5], ["W", 4.482, 7.922, 6.5], ["W", -2.241, 6.338, 6.5], ["W", 0.0, 4.753, 6.5], ["W", 2.241, 3.169, 6.5], ["W", 2.241, 0.0, 6.5], ["W", 0.0, 7.922, 6.5], ["W", 2.241, 6.338, 6.5], ["W", 4.482, 4.753, 6.5], ["W", 6.722, 3.169, 6.5], ["W", 0.0, 1.584, 6.5], ["W", 1.291, 3.951, 34.653], ["W", 3.531, 2.366, 34.653], ["W", 5.772, 0.782, 34.653], ["W", 3.531, 8.704, 34.653], ["W", -3.191, 7.12, 34.653], ["W", -0.95, 5.535, 34.653], ["W", -0.95, 2.366, 34.653], ["W", 1.291, 0.782, 34.653], ["W", -0.95, 8.704, 34.653], ["W", 1.291, 7.12, 34.653], ["W", 3.531, 5.535, 34.653], ["W", 5.772, 3.951, 34.653], ["W", 1.291, 5.535, 36.893], ["W", 3.531, 3.951, 36.893], ["W", 5.772, 2.366, 36.893], ["W", 8.013, 0.782, 36.893], ["W", -3.191, 8.704, 36.893], ["W", -0.95, 7.12, 36.893], ["W", -0.95, 3.951, 36.893], ["W", 1.291, 2.366, 36.893], ["W", 3.531, 0.782, 36.893], ["W", 1.291, 8.704, 36.893], ["W", 3.531, 7.12, 36.893], ["W", 5.772, 5.535, 36.893], ["W", 4.48, 7.979, 15.484], ["W", -2.306, 6.232, 15.56], ["W", 0.056, 4.77, 15.389], ["W", 2.137, 3.214, 15.418], ["W", 4.398, 1.678, 15.453], ["W", 6.683, 0.074, 15.557], ["W", 2.278, 6.348, 15.498], ["W", 4.42, 4.755, 15.476], ["W", 6.838, 3.111, 15.433], ["W", 0.039, 1.56, 15.475], ["W", -2.13, 9.449, 15.312], ["W", -0.029, 7.923, 15.599], ["W", 4.479, 6.332, 13.235], ["W", -2.248, 4.759, 13.222], ["W", -0.009, 3.182, 13.211], ["W", 2.232, 1.584, 13.204], ["W", 0.037, 9.491, 13.221], ["W", 2.238, 7.921, 13.257], ["W", 2.253, 4.757, 13.201], ["W", 4.488, 3.168, 13.223], ["W", 6.722, 1.564, 13.215], ["W", 4.475, 9.496, 13.215], ["W", -2.244, 7.895, 13.227], ["W", 0.0, 6.355, 13.251], ["W", 4.485, 4.757, 10.98], ["W", 6.72, 3.169, 10.985], ["W", 0.001, 1.582, 10.981], ["W", 2.241, -0.006, 10.985], ["W", -0.001, 7.924, 10.998], ["W", 2.236, 6.347, 10.993], ["W", 2.242, 3.174, 10.98], ["W", 4.477, 1.583, 10.985], ["W", 6.726, -0.004, 10.987], ["W", 4.479, 7.923, 10.992], ["W", -2.24, 6.337, 10.986], ["W", -0.002, 4.759, 10.988], ["W", -3.164, 8.82, 27.836], ["W", -1.1, 7.139, 28.054], ["W", 1.266, 5.637, 27.832], ["W", 3.433, 3.967, 28.053], ["W", 5.77, 2.28, 27.989], ["W", 7.953, 0.765, 27.654], ["W", 3.621, 7.131, 27.8], ["W", 5.815, 5.455, 27.95], ["W", -0.833, 3.931, 27.906], ["W", 1.372, 2.34, 27.895], ["W", 3.65, 0.777, 28.068], ["W", 1.24, 8.684, 27.924], ["W", 1.284, 0.778, 30.134], ["W", -0.96, 8.7, 30.22], ["W", 1.293, 7.126, 30.154], ["W", 3.506, 5.559, 30.156], ["W", 5.792, 3.956, 30.18], ["W", -0.93, 2.35, 30.126], ["W", 3.541, 8.715, 30.092], ["W", -3.233, 7.115, 30.153], ["W", -0.938, 5.54, 30.19], ["W", 1.273, 3.961, 30.172], ["W", 3.541, 2.374, 30.212], ["W", 5.815, 0.769, 30.21], ["W", 1.287, 2.365, 32.401], ["W", 3.523, 0.781, 32.421], ["W", 1.299, 8.701, 32.404], ["W", 3.524, 7.126, 32.4], ["W", 5.769, 5.54, 32.402], ["W", -0.953, 3.945, 32.406], ["W", 8.029, 0.778, 32.395], ["W", -3.201, 8.703, 32.398], ["W", -0.95, 7.115, 32.413], ["W", 1.295, 5.538, 32.41], ["W", 3.537, 3.96, 32.411], ["W", 5.781, 2.363, 32.414], ["N", 4.921, 3.677, 24.164], ["Ta", 4.6, 8.095, 25.325], ["N", 3.34, 7.958, 23.736], ["N", -2.766, 8.973, 24.252], ["Ta", 4.734, 6.749, 17.903], ["N", 4.605, 6.543, 21.785], ["N", -0.315, 3.538, 21.495], ["Ta", 3.965, 4.593, 22.51], ["Ta", 0.529, 1.699, 20.611], ["Ta", -1.19, 6.239, 18.125], ["N", 0.342, 7.237, 26.594], ["N", 0.845, 5.5, 18.646], ["Ta", 2.481, 0.618, 22.717], ["Ta", 1.815, 7.047, 25.073], ["Ta", 4.171, 5.218, 25.508], ["N", -2.582, 7.388, 19.23], ["N", 4.292, 4.994, 19.084], ["N", 5.218, 2.247, 19.189], ["Ta", 3.734, 2.273, 25.645], ["N", 3.18, 2.674, 22.204], ["N", -0.628, 7.252, 24.13], ["Ta", -1.335, 5.875, 25.436], ["N", -0.152, 4.493, 24.211], ["Ta", 5.867, 5.563, 20.33], ["N", 6.88, 1.323, 21.424], ["Ta", 5.66, 3.842, 17.868], ["N", 0.632, 1.579, 22.886], ["Ta", 2.019, 9.116, 20.425], ["Ta", 2.563, 7.041, 22.093], ["Ta", 0.164, 5.41, 20.629], ["Ta", -0.889, 8.476, 20.097], ["N", 8.062, 1.804, 19.063], ["N", 5.589, 3.791, 21.56], ["N", 2.686, 8.575, 26.381], ["N", 4.293, 0.465, 21.45], ["N", -3.467, 9.417, 16.81], ["Ta", 7.003, 3.04, 20.216], ["N", -0.167, 2.6, 26.389], ["Ta", 0.016, 3.329, 17.951], ["Ta", 6.181, 0.575, 25.245], ["N", 6.037, 1.776, 16.74], ["Ta", 7.85, 0.332, 22.957], ["Ta", 2.649, 4.651, 17.959], ["Ta", 3.559, 1.957, 20.18], ["N", 1.825, 2.761, 19.306], ["N", 0.708, 7.512, 21.073], ["N", 5.629, 6.386, 24.738], ["N", 4.214, 0.776, 24.219], ["Ta", -0.991, 8.762, 25.634], ["N", 2.251, 0.843, 26.529], ["Ta", 6.674, 3.223, 25.607], ["N", 3.355, 7.947, 19.139], ["N", -1.48, 5.944, 21.775], ["N", 1.998, 5.094, 21.583], ["Ta", -1.773, 4.229, 23.009], ["Ta", 2.168, 1.487, 17.646], ["Ta", -2.517, 7.153, 22.98], ["Ta", 1.22, 3.619, 22.913], ["N", -1.435, 4.521, 16.894], ["N", 7.003, 2.119, 23.872], ["N", -0.25, 8.06, 17.933], ["Ta", 8.407, 0.215, 17.996], ["Ta", 4.964, 8.266, 20.483], ["N", 4.989, 3.748, 26.732], ["Ta", 1.331, 4.098, 25.66], ["N", 3.688, 3.159, 16.881], ["Ta", 0.324, 8.511, 22.965], ["N", 2.542, 5.164, 24.231], ["Ta", 4.953, 0.521, 17.97], ["Ta", 1.768, 7.431, 17.904], ["Ta", 0.814, 1.322, 25.061], ["Ta", 5.251, 1.932, 22.715]]}, "run_times": ["r²SCAN relaxation of a bulk crystal, in our DFT code (1 atoms): 4 s on 8 vCPUs (AMD EPYC).", "r²SCAN relaxation of the bulk crystals on their common plane lattice, in our DFT code (1 atoms): 7 s on 16 vCPUs (AMD EPYC).", "melting and quenching of the film with the learned potentials PET-MAD-XS and PET-MAD (192 atoms): 1,828 s on 16 vCPUs (AMD EPYC).", "r²SCAN relaxation of the stack, in our DFT code, 3 runs (192 atoms): 93 to 112 s each on one H100.", "r²SCAN single point, in our DFT code, 20 runs (60 to 192 atoms): 44 to 303 s each on one H100.", "search for the weakest rigid cut with the learned potentials PET-MAD-XS and PET-MAD, 3 runs (192 atoms): 159 to 169 s each on 16 vCPUs (AMD EPYC).", "r²SCAN single point, in our DFT code, in which at least one calculation stopped for want of memory, 10 runs: 328 to 1,828 s each on 16 vCPUs (AMD EPYC, Intel Xeon).", "r²SCAN relaxation of one of the parted halves, in our DFT code, 3 runs (78 to 81 atoms): 354 to 737 s each on 16 vCPUs (AMD EPYC, Intel Xeon).", "r²SCAN single point, in our DFT code, 4 runs (60 to 111 atoms): 1,027 to 7,653 s each on 32 vCPUs (AMD EPYC, AMD EPYC 9755, Intel Xeon).", "PBEsol relaxation of a bulk crystal, in our DFT code (1 atoms): 8 s on 16 vCPUs (AMD EPYC).", "PBEsol single point, in our DFT code, in which at least one calculation stopped for want of memory: 295 s on 16 vCPUs (Intel Xeon).", "PBEsol single point, in our DFT code, 6 runs (78 to 192 atoms): 28 to 90 s each on one H100.", "RPBE relaxation of a bulk crystal, in our DFT code (1 atoms): 7 s on 16 vCPUs (AMD EPYC).", "RPBE single point, in our DFT code, in which at least one calculation stopped for want of memory, 3 runs: 118 to 375 s each on 16 vCPUs (AMD EPYC, Intel Xeon, Intel Xeon 6975P-C).", "RPBE single point, in our DFT code, 7 runs (60 to 192 atoms): 25 to 94 s each on one H100.", "r²SCAN relaxation of one of the parted halves, in our DFT code, 3 runs (111 to 114 atoms): 39 to 68 s each on one H100.", "PBEsol single point, in our DFT code, 2 runs (60 atoms): 825 to 1,790 s each on 16 vCPUs (Intel Xeon, Intel Xeon 6975P-C).", "PBEsol single point, in our DFT code (132 atoms): 3,482 s on 32 vCPUs (AMD EPYC 9755).", "RPBE single point, in our DFT code, 2 runs (60 to 132 atoms): 263 to 1,401 s each on 32 vCPUs (AMD EPYC, Intel Xeon).", "r²SCAN transmission in our DFT code, 3 runs (312 atoms): 212 to 220 s each on one H100.", "PBEsol transmission in our DFT code (312 atoms): 191 s on one H100.", "LAK transmission in our DFT code (312 atoms): 248 s on one H100.", "transmission in our DFT code, with no result as it ran out of memory, 2 runs: 34 to 39 s each on one H100.", "PBEsol+SOC transmission in our DFT code, in which at least one calculation stopped for want of memory, 2 runs: 6 s each on 32 vCPUs (AMD EPYC, AMD EPYC 9755).", "r²SCAN relaxation of one of the parted halves, in our DFT code (81 atoms): 976 s on 32 vCPUs (AMD EPYC 9755)."]}